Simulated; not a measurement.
{"formula": "GdAg2", "space_group": "I4/mmm", "property": "optical response and colour of a metal", "method": {"name": "r²SCAN", "program": "dft", "known_error": "In our tests on 21 metals, its reflectance near 633 nm missed the measured one by 4 percentage points in the median, but by 19 to 28 in copper, TiN and AuAl₂, and in an earlier test by 38 in VN."}, "notes": ["The spectrum is that of independent particles, without local fields or spin–orbit coupling. The free electrons' damping isn't calculated, but taken as 0.1 eV. The transitions between bands are smeared by 0.1 eV, and their lifetimes, which would smooth peaks and dips, are left out.", "A reflectance is a flat surface's at normal incidence, and the colour is that of its mirror reflection in daylight. They and ε are means over polarisations. The film is free-standing and has that mean ε, and the sunlight is AM1.5G. The sphere is far smaller than the wavelength, and a value for a range is a mean over photon energy.", "r²SCAN puts the filled d bands of Ag too high, so any transitions from them begin too low, in a true metal by some tenths of an eV. These are the figures of the magnetic order that is given, and can change much with that order. The plasma energy and colour can be far off if the moments are false. r²SCAN misplaces the f levels of Gd, so the transitions from or to them are unreliable.", "The lowest plasmon is taken as the first energy at which ε₁ rises through zero with an ε₂ under 2, or under 5 if that zero is sharp. The strongest peak of energy loss can lie far higher. Over 8 eV ε₁ often grazes zero, so the plasmon can be many eV wide, and another zero could have counted. Its energy hasn't been tested against measurement.", "The remaining notes are on the crystal's structure and ground state.", "r²SCAN can choose the wrong magnetic order in a metal."], "values": {"unscreened_plasma_energy_of_free_electrons_eV": 4.0, "polarisation_of_plasmon_and_onset": "across c", "lowest_plasmon_eV": 10.52, "interband_onset_eV": null, "reflectance_percent": {"450 nm": 51, "550 nm": 53, "633 nm": 53, "650 nm": 53}, "permittivity_at_633_nm": {"ε1": -0.04, "ε2": 18}, "interband_ε2": {"0.5 eV": 25, "0.75 eV": 15, "1 eV": 16, "1.25 eV": 19, "1.5 eV": 21, "2 eV": 18, "3 eV": 6.8, "5 eV": 6.4}, "plasmonic_quality_−ε1/ε2_at_633_nm": 0.0, "colour_CIELAB": {"L*": 78, "a*": -2, "b*": 2, "C*": 3}, "sunlight_absorbed_by_an_opaque_piece_percent": 47, "daylight_through_a_10_nm_film_percent": 26, "width_of_hyperbolic_range_eV": null, "absorption_of_a_small_sphere_in_water_um2_per_um3": {"400 to 700 nm": 22, "700 to 1350 nm": 6.5}, "mean_interband_ε2_from_800_to_2500_nm": 18}, "structure": {"cell": {"a": 3.747, "c": 9.299}, "sites": [["Gd", "2a", 0, 0, 0], ["Ag", "4e", 0, 0, 0.328]], "relaxed_in": "r²SCAN", "starting_structure": "a measured one from the Crystallography Open Database"}, "ground_state": {"method": "r²SCAN", "program": "dft", "energy_above_hull_meV_per_atom": 0, "magnetic_order": "antiferromagnetic"}, "notes_on_the_results": {"notes": ["The free electrons' plasma energy is 4.00 eV (4.1 across c and 3.7 along c). The plasmon is given for light polarised across c, where the crystal conducts best. That polarisation's ε₁ first rises through zero at 1.05 eV, but with an ε₂ of 16 that is too damped to count as a plasmon. The lowest zero that is sharp, or has little loss, is the plasmon at 10.52 eV.", "Up to 8 eV, the mean ε₂ of the transitions between bands has local peaks of 21 at 1.4 eV, 9.0 at 4.0 eV and 6.3 at 6.4 eV. For light polarised across c, the ε₂ of the transitions between bands is already over 1 at 0.3 eV, the lowest energy that is looked at, so no onset is given. A clear window, in which it stays under 1 just above the plasmon, is looked for only where the plasmon lies under 5 eV.", "At 633 nm, by axis, ε is −1.5 + 17i across c and 2.9 + 21i along c.", "Between 0.5 and 5 eV, a small sphere of it in water absorbs with its most prominent peak at 3.08 eV, where its cross-section for each volume is 42 μm² per μm³ and ε is −3.0 + 6.2i for the polarisation that absorbs most. By 5 eV that cross-section has risen further, to 77. The sphere's plasmon needs ε₁ near −3.5 and a small ε₂.", "From 3.97 eV to 4.88 eV, ε₁ is negative for one polarisation and positive for another, and that is the widest of several such stretches. But to count as hyperbolic it has to be larger in size than ε₂ in both, and no such range is 0.05 eV wide. Within that stretch it comes nearest at 4.40 eV, where ε is −1.3 + 7.7i across c and 1.8 + 7.6i along c.", "The order of its spins splits polarisations that the structure makes alike, so its contrast between polarisations and any hyperbolic range may owe something to that order, and aren't given as values."]}, "run_times": {"this_property": ["r²SCAN single point with independent-particle optics (6 atoms, 1,944 k-points, 62 empty bands, spin-polarised): 25 min on 16 vCPUs (AMD EPYC)."]}}